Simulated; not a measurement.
{"formula": "Na2CaCuBr5", "space_group": "Cmc2_1", "property": "effective masses", "method": {"name": "r²SCAN+rVV10 without spin–orbit coupling or phonons, as the bare bands' conductivity masses, averaged over each edge's carriers at 300 K", "program": "The DFT code and BoltzTraP2 26.3.1", "known_error": "We have no test on bands as narrow as its holes', whose masses depend strongly on the functional, and whose real carriers often hop as small polarons, while in our tests the electrons' masses of 12 semiconductors were 8% off HSE06's."}, "notes": ["A carrier's mass is the harmonic mean over directions.", "The distance to the next band is the least at one k-point, among the states within 0.1 eV of the edge.", "Values are capped at 50 mₑ. A heavier mass is only rough, and the interpolation's noise can make it far too light.", "The remaining notes are on the crystal's structure and ground state.", "r²SCAN binds monovalent Cu in halides too weakly against divalent Cu and the metal, by 0.3 to 0.5 eV for each Cu atom in our tests against measurement. So it makes the real CuCl, CuBr and CuI unstable, and halides with less Cu too stable.", "r²SCAN+rVV10 puts Cu's and Ag's filled d levels too high, so such a compound's gap is typically 1 to 2 eV too narrow, and can close."], "values": {"electron_mass_mₑ": 0.32, "electron_masses_by_direction_mₑ": {"along c": 0.31, "along a": 0.31, "along b": 0.34}, "electron_density_of_states_mass_mₑ": 0.31, "effective_density_of_conduction_states_at_300_K_per_cm3": 4.4e+18, "conduction_bottom_at": "Γ", "distance_to_the_next_conduction_band_eV": 0.46, "hole_mass_mₑ": 3.5, "hole_masses_by_direction_mₑ": {"along a": 1.5, "along c": 4.8, "along b": "over 50"}, "hole_density_of_states_mass_mₑ": 4.9, "effective_density_of_valence_states_at_300_K_per_cm3": 2.7e+20, "valence_top_at": "Γ", "distance_to_the_next_valence_band_eV": 0.0}, "structure": {"cell": {"a": 4.077, "b": 18.176, "c": 12.904}, "sites": [["Na", "4a", 0, 0.0955, 0], ["Na", "4a", 0, 0.1117, 0.3303], ["Ca", "4a", 0, 0.1993, 0.6403], ["Cu", "4a", 0, 0.4367, 0.2417], ["Br", "4a", 0, 0.041, 0.6433], ["Br", "4a", 0, 0.3059, 0.2978], ["Br", "4a", 0, 0.2974, 0.9853], ["Br", "4a", 0, 0.357, 0.6573], ["Br", "4a", 0, 0.5022, 0.4037]], "relaxed_in": "r²SCAN+rVV10", "starting_structure": "a calculated one from the Alexandria database"}, "ground_state": {"method": "r²SCAN+rVV10", "program": "dft", "energy_above_hull_meV_per_atom": 39, "magnetic_order": "none"}, "notes_on_the_results": {"notes": ["Holes, whose edge lies at Γ: 1.54 mₑ along a, 4.82 along c and 450 along b, with a harmonic mean of 3.50. Their density-of-states mass, with all bands and valleys, is 4.88 mₑ. At the edge's own wavevector, the next band lies 0.05 eV lower. Among the states within 0.1 eV of the edge, that vertical distance falls to zero."]}, "run_times": {"this_property": ["r²SCAN+rVV10 single point with band energies, 6 runs (18 atoms, 20 k-points): from 14 s (bands at 28 k-points) to 63 s (bands at 320 k-points) on 16 vCPUs (Intel Xeon), summing to 3.5 min.", "BoltzTraP2, band interpolation and Boltzmann transport (18 atoms, 7 bands, 235 irreducible k-points): 9 s on 4 vCPUs (AMD EPYC).", "Together these used 56 vCPU-minutes."]}}